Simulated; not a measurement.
{"formula": "Zr3CSbN", "space_group": "P-3m1", "property": "relaxed structure and formation energy", "method": {"name": "r²SCAN", "program": "dft", "known_error": "On compounds other than oxides and halides in our tests, it missed measured formation enthalpies by 0.06 eV per atom and volumes by 1.6% on average. Its competing phases and elements may have used any of our builds. Put on one zero, their energies agreed within 0.13 meV per atom in nine of ten, but about one magnetic run in fifty ended in another state."}, "notes": ["A learned potential took the relaxation's first steps, and DFT finished it. No distortion of lower symmetry was looked for, except any that an order of spins or orbitals brings, so the crystal may be unstable against one.", "The values with spin–orbit coupling rest on a further run, with no atom moved. All the others leave it out.", "The hull is built from a list of measured and predicted phases of these elements, in the same method. Most of those were relaxed by a learned potential and then loosely by DFT, which in a few left the potential's cell as it was.", "In our tests the cohesive energies of 22 transition metals missed by 0.4 eV per atom on average, and a compound carries its elements' errors in proportion.", "The states at the Fermi level are averaged over about 0.1 eV.", "A label such as Zr1 counts that element's sites, in the structure's order.", "Our list of phases has no other structure of this formula, so none was compared."], "values": {"formation_energy_eV_per_atom": -1.179, "energy_above_hull_meV_per_atom": 115, "cohesive_energy_eV_per_atom": 6.52, "band_gap_eV": 0.0, "states_at_fermi_level_per_eV_per_atom": 0.52, "unenhanced_sommerfeld_coefficient_mJ_per_K2_per_mol_of_atoms": 1.22, "density_g_per_cm3": 7.34, "volume_Å3_per_atom": 15.9, "magnetic_order": "none", "formation_energy_with_spin_orbit_eV_per_atom": -1.179, "band_gap_with_spin_orbit_eV": 0.0, "states_at_fermi_level_with_spin_orbit_per_eV_per_atom": 0.52, "dimensions_of_bonding": 3, "is_polar": false, "nearest_neighbours_Å": {"Zr–C": 2.28, "Zr–N": 2.29, "Zr–Sb": 2.99}, "neighbours": {"Zr1": "6 N at 2.34 Å and 12 Zr (6 at 3.15 and 6 at 3.39 Å) [ZrN₆ octahedron]", "Zr2": "6 C at 2.40 Å and 12 Zr (6 at 3.23 and 6 at 3.39 Å) [ZrC₆ octahedron]", "Zr3": "3 N at 2.29 Å, 3 Sb at 2.99 Å and 9 Zr (3 at 3.15 and 6 at 3.39 Å)", "Zr4": "3 C at 2.28 Å, 3 Sb at 3.03 Å and 9 Zr (3 at 3.23 and 6 at 3.39 Å)", "C": "6 Zr (3 at 2.28 and 3 at 2.40 Å) [CZr₆ octahedron, angles 87 to 96°]", "Sb": "6 Zr (3 at 2.99 and 3 at 3.03 Å) and 6 Sb at 3.39 Å [anticuboctahedron]", "N": "6 Zr (3 at 2.29 and 3 at 2.34 Å) [NZr₆ octahedron, angles 86 to 96°]"}, "lowest_mixture_of_other_formulas": [{"formula": "Zr2CN", "space_group": "I4_1/amd", "share_of_atoms": 0.667, "formation_energy_eV_per_atom": -1.534, "structure_is_from": "our own calculations"}, {"formula": "ZrSb", "space_group": "Cmcm", "share_of_atoms": 0.333, "formation_energy_eV_per_atom": -0.814, "structure_is_from": "the Materials Project"}], "energy_above_that_mixture_meV_per_atom": 115}, "structure": {"cell": {"a": 3.385, "c": 19.225}, "sites": [["Zr", "1a", 0, 0, 0], ["Zr", "1b", 0, 0, 0.5], ["Zr", "2d", "1/3", "2/3", 0.1286], ["Zr", "2d", "1/3", "2/3", 0.3664], ["C", "2d", "1/3", "2/3", 0.5726], ["Sb", "2c", 0, 0, 0.2463], ["N", "2d", "1/3", "2/3", 0.9331]], "relaxed_in": "r²SCAN", "before_relaxation": {"source": "a calculated one from the Open Quantum Materials Database", "space_group": "P-3m1", "cell": {"a": 3.374, "c": 19.459}, "sites": [["Zr", "1a", 0, 0, 0], ["Zr", "1b", 0, 0, 0.5], ["Zr", "2d", "1/3", "2/3", 0.1301], ["Zr", "2d", "1/3", "2/3", 0.3675], ["C", "2d", "1/3", "2/3", 0.5716], ["Sb", "2c", 0, 0, 0.248], ["N", "2d", "1/3", "2/3", 0.933]]}}, "notes_on_the_results": {"notes": ["Through its 0 to 6 C and 0 to 6 N, each Zr shares edges with 3 to 12 Zr, and corners with 6 to 9 Zr (Zr–N/C–Zr 96 to 178°). That count leaves out Sb.", "The formation energy is relative to ω-Zr (lower in r²SCAN than its usual form), graphite, rhombohedral Sb and N₂ molecules.", "No lower state came from starting with parallel or opposed spins."]}, "run_times": {"relaxation_and_ground_state": ["The learned potential PET-MAD, first guess at the structure, which DFT may not use (12 atoms): 12 s on 4 vCPUs (AMD EPYC).", "r²SCAN single point, 10 runs (12 atoms): from 7 s (242 k-points, light settings) to 23 s (225 k-points, spin-polarised, light settings) on 4 vCPUs (Intel Xeon), summing to 2.3 min.", "r²SCAN single point, 3 runs (24 atoms, spin-polarised, light settings): from 16 s (121 k-points) to 41 s (108 k-points) on 16 vCPUs (Intel Xeon), summing to 84 s.", "r²SCAN relaxation, 2 runs (12 atoms): 19 s (242 k-points, 5 steps) and 26 s (450 k-points, 9 steps) on 16 vCPUs (Intel Xeon).", "r²SCAN single point with band energies (12 atoms, 288 k-points, bands at 168 k-points): 19 s on 16 vCPUs (Intel Xeon).", "r²SCAN single point with density of states (12 atoms, 144 k-points, 1,152-point k-mesh for the density of states): 8 s on 16 vCPUs (AMD EPYC).", "r²SCAN+SOC single point with density of states (12 atoms, 144 k-points, 1,152-point k-mesh for the density of states): 15 s on 16 vCPUs (AMD EPYC).", "Together these used 56 vCPU-minutes."]}}